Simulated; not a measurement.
{"material": "amorphous B₈₀H₂₀ at 1.748 g/cm³", "family": "covalent amorphous films", "design": {"base": "B", "second": "H", "second_percent": 20, "third": null, "third_percent": 0, "fourth": null, "fourth_percent": 0, "packing": 79}, "nominal_atomic_percent": {"B": 80.0, "H": 20.0}, "method": "One cell of this glass, which learned potentials quenched from the melt and DFT then relaxed. One cell's values scatter about the glass's. Springs hindered gas molecules from forming while it was hot, and where there is Si they also hinder any O from bonding to C or H. The density is an input. So fast a quench leaves far more dangling bonds than a real film has, and the composition may really crystallise or unmix. VASP then calculated the cells in r²SCAN+rVV10 at one k-point, without spin. A cell counts as relaxed if no force is over 0.15 eV/Å. A learned potential proposes how the ions follow a strain or a field, and directions in which it slides are pinned. That can leave one cell's modulus a fifth too high. The moduli are Voigt's averages, an upper bound. Neighbours are counted within 0.4 Å of the sum of their covalent radii but not across four-membered rings, and their means are over the atoms other than hydrogen. The mean bond length averages each kind of bond's median, and leaves out bonds to hydrogen. The formation energy is from the elements' crystals and molecules, whose runs had their own cutoff and k-meshes, with no correction. The electrons' responses are plain r²SCAN's. The spectrum is of independent electrons on a finer mesh, with the empty bands raised by HSE06's shift. The index is at 633 nm, from ε∞ in a finite field, with that spectrum's dispersion. A defect's absorption can pull a cell's index below √ε∞.", "check_against_measurements": {"summary": "Against measurements on deposited films, at their measured densities, this method's mean error, and its root-mean-square error in a change, were: Young's modulus 15% high and 31% (9 cases, and 4 with no value); index 31% high and 76% (10 cases, and 7 with no value); dielectric constant κ 4% low and 23% (13 cases, and 1 with no value). Over amorphous materials of all sorts, they were 1% high and 2% for 50 bond lengths, and 1% high and 13% for 53 coordination numbers. The index did no better than predicting no change. No formation energy or thermal conductivity was compared.", "properties": {"Young's modulus": {"bar": "missed, with an error in a change of 31%, against a bar of 22% and 143% for predicting no change", "least_change_taken_as_resolved": "37%"}, "dielectric constant κ": {"bar": "missed, with an error in a change of 23%, against a bar of 15% and 40% for predicting no change", "least_change_taken_as_resolved": "27%"}, "mean bond length": {"bar": "missed, with an error in a change of 2.7% among films, against a bar of 2% and 22% for predicting no change", "least_change_taken_as_resolved": "4%"}, "mean coordination number": {"bar": "missed, with an error in a change of 13% (15% among films), against a bar of 10% and 69% for predicting no change", "least_change_taken_as_resolved": "17%"}}, "failed": {"refractive index": "an error in a change of 76%, against a bar of 3.5% and 18% for predicting no change"}}, "caution": "Some of these results are doubtful; see the notes after them.", "atoms_in_the_cell": {"B": 91, "H": 23}, "density_g_per_cm3": 1.748, "youngs_modulus_gpa": 181.355, "mean_coordination": 6.055, "mean_bond_length_angstrom": 1.784, "formation_energy_ev_per_atom": 0.118, "pressure_gpa": -0.221, "bulk_modulus_gpa": 89.714, "shear_modulus_gpa": 77.963, "hse06_gap_between_levels_at_gamma_ev": 0.813, "failures": ["It gave no response to a field. Its gap in r²SCAN is under 0.25 eV, which is too narrow for a finite field."], "structure_from_the_learned_potential": {"cubic_cell_side_angstrom": 9.853, "positions_angstrom": {"B": [[4.779, 7.928, 8.661], [5.169, 2.941, 4.351], [2.171, 3.377, 3.197], [9.092, 2.753, 3.095], [8.746, 4.52, 3.115], [0.849, 2.253, 3.084], [1.423, 5.844, 1.945], [2.926, 1.286, 1.409], [1.924, 5.046, 3.434], [7.224, 4.771, 2.234], [0.401, 5.468, 7.663], [4.031, 0.029, 5.551], [9.513, 5.672, 9.227], [7.153, 5.217, 3.959], [4.051, 8.091, 5.749], [4.229, 0.575, 7.297], [3.098, 6.085, 6.931], [0.83, 6.914, 5.637], [4.957, 4.887, 6.08], [2.727, 0.132, 2.814], [8.972, 3.296, 4.696], [3.171, 0.941, 4.338], [8.939, 8.446, 4.464], [5.712, 3.965, 2.968], [0.352, 7.142, 8.39], [7.793, 1.873, 2.365], [5.902, 6.067, 4.966], [7.589, 5.947, 5.633], [3.439, 9.01, 8.333], [1.454, 0.817, 3.845], [5.559, 7.574, 7.027], [4.398, 4.415, 2.024], [2.289, 4.562, 9.505], [1.717, 3.197, 8.478], [1.912, 2.342, 4.535], [6.286, 1.83, 5.085], [3.384, 2.87, 2.088], [3.711, 7.559, 7.345], [6.178, 3.404, 5.939], [0.227, 5.599, 3.2], [3.144, 5.665, 2.257], [1.701, 2.581, 1.588], [3.595, 2.578, 3.912], [7.761, 2.544, 5.712], [4.988, 9.659, 8.83], [2.94, 9.023, 6.652], [6.704, 9.005, 6.594], [6.321, 8.675, 8.263], [9.788, 2.988, 8.734], [8.358, 3.553, 1.663], [2.058, 4.786, 7.781], [3.218, 4.741, 6.149], [6.675, 3.087, 1.778], [7.523, 4.835, 7.035], [9.815, 7.898, 6.915], [0.845, 5.124, 0.524], [4.934, 7.303, 4.409], [3.9, 7.158, 2.812], [8.787, 0.137, 4.831], [9.848, 7.047, 4.129], [5.669, 0.525, 5.966], [1.045, 3.434, 0.244], [1.401, 6.015, 8.954], [5.493, 8.792, 5.385], [6.117, 0.443, 7.662], [2.407, 5.977, 5.147], [1.327, 0.922, 2.071], [9.238, 4.079, 0.189], [3.203, 7.328, 4.395], [3.464, 4.495, 0.82], [9.763, 9.683, 6.374], [0.54, 3.651, 5.589], [7.607, 4.244, 5.287], [6.176, 2.043, 3.195], [8.893, 4.447, 8.097], [8.799, 7.118, 5.587], [8.29, 8.725, 6.087], [8.089, 1.62, 4.233], [1.427, 8.059, 4.37], [0.601, 9.586, 4.753], [1.35, 8.716, 6.084], [0.875, 7.438, 2.583], [2.577, 8.319, 3.054], [6.18, 6.019, 6.703], [2.143, 4.025, 5.042], [0.859, 5.281, 4.796], [5.896, 4.407, 7.41], [5.871, 4.422, 4.622], [2.51, 7.206, 1.723], [3.985, 1.339, 2.774], [0.553, 3.816, 7.268]], "H": [[7.939, 0.872, 1.743], [6.993, 5.679, 1.495], [0.505, 0.305, 1.469], [5.762, 8.417, 4.162], [0.061, 0.706, 7.168], [4.827, 7.099, 9.518], [2.603, 7.655, 0.635], [6.074, 2.874, 0.775], [3.216, 1.018, 0.307], [5.035, 0.391, 0.004], [8.22, 2.144, 6.725], [0.147, 8.105, 1.923], [2.388, 2.257, 8.243], [3.773, 1.663, 7.442], [5.441, 4.095, 8.458], [7.243, 8.301, 8.924], [9.086, 6.908, 9.264], [4.785, 4.617, 0.736], [5.331, 1.072, 2.708], [6.723, 1.393, 8.042], [4.9, 7.568, 2.28], [9.339, 1.887, 8.67], [2.509, 9.224, 9.039]]}}, "structure_relaxed_by_dft": {"cubic_cell_side_angstrom": 9.853, "positions_angstrom": {"B": [[4.724, 7.853, 8.663], [5.153, 2.89, 4.38], [2.169, 3.319, 3.168], [9.104, 2.668, 3.051], [8.736, 4.445, 3.035], [0.847, 2.184, 3.019], [1.387, 5.782, 1.891], [2.98, 1.245, 1.393], [1.888, 5.019, 3.413], [7.237, 4.687, 2.175], [0.373, 5.356, 7.608], [4.031, 0.003, 5.544], [9.468, 5.59, 9.18], [7.154, 5.115, 3.899], [4.061, 8.057, 5.705], [4.256, 0.532, 7.292], [2.957, 6.079, 6.881], [0.837, 6.853, 5.715], [4.903, 4.861, 5.98], [2.745, 0.074, 2.797], [8.977, 3.269, 4.628], [3.169, 0.88, 4.326], [8.884, 8.334, 4.487], [5.73, 3.93, 2.928], [0.293, 7.083, 8.384], [7.782, 1.789, 2.316], [5.922, 6.047, 4.877], [7.562, 5.889, 5.563], [3.403, 8.965, 8.307], [1.435, 0.729, 3.788], [5.537, 7.487, 7.071], [4.42, 4.344, 1.976], [2.286, 4.482, 9.444], [1.743, 3.124, 8.418], [1.848, 2.271, 4.498], [6.293, 1.75, 5.082], [3.411, 2.842, 2.075], [3.677, 7.518, 7.315], [6.184, 3.349, 5.946], [0.185, 5.552, 3.156], [3.117, 5.608, 2.184], [1.731, 2.518, 1.544], [3.583, 2.53, 3.949], [7.777, 2.499, 5.669], [4.963, 9.598, 8.815], [2.938, 8.989, 6.615], [6.68, 8.929, 6.598], [6.285, 8.572, 8.276], [9.813, 2.868, 8.678], [8.346, 3.451, 1.586], [2.037, 4.713, 7.717], [3.19, 4.694, 6.089], [6.652, 2.998, 1.746], [7.492, 4.658, 6.976], [9.789, 7.884, 6.937], [0.825, 5.031, 0.469], [4.95, 7.325, 4.395], [3.883, 7.064, 2.742], [8.779, 0.058, 4.802], [0.018, 6.913, 4.191], [5.683, 0.463, 5.979], [1.071, 3.339, 0.196], [1.395, 5.966, 8.889], [5.486, 8.761, 5.333], [6.133, 0.359, 7.675], [2.318, 5.963, 5.102], [1.363, 0.861, 2.003], [9.232, 3.944, 0.133], [3.222, 7.271, 4.347], [3.482, 4.445, 0.763], [9.749, 9.628, 6.348], [0.574, 3.528, 5.519], [7.589, 4.163, 5.246], [6.22, 1.994, 3.218], [8.86, 4.321, 8.055], [8.782, 7.042, 5.614], [8.259, 8.684, 6.086], [8.043, 1.539, 4.169], [1.531, 7.892, 4.4], [0.603, 9.526, 4.727], [1.355, 8.664, 6.059], [0.868, 7.358, 2.614], [2.564, 8.26, 3.008], [6.127, 5.97, 6.676], [2.136, 3.966, 4.949], [0.795, 5.188, 4.74], [5.808, 4.379, 7.371], [5.864, 4.364, 4.583], [2.472, 7.164, 1.681], [4.012, 1.281, 2.784], [0.564, 3.714, 7.221]], "H": [[7.914, 0.791, 1.68], [7.005, 5.599, 1.435], [0.57, 0.258, 1.353], [5.847, 8.431, 4.127], [0.041, 0.692, 7.086], [4.721, 7.058, 9.556], [2.576, 7.607, 0.591], [6.018, 2.757, 0.767], [3.316, 0.976, 0.304], [5.043, 0.277, 0.016], [8.243, 2.12, 6.68], [0.103, 8.054, 2.023], [2.422, 2.196, 8.177], [3.863, 1.636, 7.446], [5.317, 4.144, 8.425], [7.207, 8.244, 8.964], [8.986, 6.8, 9.177], [4.78, 4.534, 0.689], [5.334, 1.014, 2.722], [6.804, 1.253, 8.086], [4.897, 7.482, 2.242], [9.368, 1.767, 8.625], [2.461, 9.141, 9.014]]}}, "notes_on_the_results": {"known_limit": "A later test found that the cells of amorphous B₈₀H₂₀ at 1.748 g/cm³ (a packing of 79) have partly unmixed. On average, B is 95% of the atoms in a cell's richer half and 61% in the other, where a random mix would give about 86% and 74%. The means over the cells may therefore depend on their size, and needn't be a uniform film's. "}, "run_times": ["melt and quenches on learned NEPs in LAMMPS, and an anneal on PET-MAD-S 1.6, 6 runs (114 to 116 atoms): 6,352 to 8,130 s each on 4 vCPUs (AMD EPYC).", "r²SCAN+rVV10 relaxation in VASP, 6 runs (114 to 116 atoms): 418 to 816 s each on 16 vCPUs (AMD EPYC, Intel Xeon).", "r²SCAN response to a field in VASP, 3 runs (114 to 116 atoms): 447 to 740 s each on 16 vCPUs (AMD EPYC, Intel Xeon).", "r²SCAN+rVV10 force constants in VASP, 3 runs (114 to 116 atoms): 495 to 791 s each on 16 vCPUs (AMD EPYC).", "r²SCAN+rVV10 elastic constants in VASP, 6 runs (114 to 116 atoms): 442 to 1,382 s each on 16 vCPUs (AMD EPYC, Intel Xeon).", "HSE06 levels in VASP, 4 runs (114 to 116 atoms): 47 to 58 s each on 16 vCPUs (AMD EPYC, Intel Xeon).", "r²SCAN optical spectrum in VASP, 4 runs (114 to 116 atoms): 200 to 359 s each on 16 vCPUs (AMD EPYC, Intel Xeon).", "r²SCAN response to a field in VASP, with no result: 58 s on 16 vCPUs (Intel Xeon)."]}